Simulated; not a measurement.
{"formula": "Fe6NiIr", "space_group": "Cmmm", "property": "orbital make-up of the electronic states", "method": {"name": "r²SCAN, with Löwdin's projections of the states", "program": "our DFT code", "known_error": "In our tests on 61 crystals, our DFT code and VASP agreed within 0.05 eV on a centre and 1 point on a share nine times in ten, but another choice of orbitals often changes a share by 10 to 60% of itself, and typically moves a centre by 0.1 eV, or by 0.3 for an early metal's d and 0.7 for a metal's p."}, "notes": ["Our DFT code projects the states on free atoms' orbitals, made orthogonal by Löwdin's method, and our own script averages over energy, so counts and shares are approximate.", "A shell's centre is the mean energy of the middle 80% of its filled states, over all its element's atoms, and its marks are the means around their 10% and 90% points. Its count includes its share of the bonds, so a formally empty shell has one too.", "Energies are from the Fermi level, and states are counted down to −12 eV. A shell may have gaps between its marks, so its centre is a mean and needn't be a level. Weight in a distant band can pull a mark far out, and the centre too.", "Densities of states are of both spins, and are converged to about 5%, except beside narrow peaks and in dips. Those at the Fermi level are averaged over about 0.1 eV, so beside a steep edge they take in its tail.", "The rest of the states lies in shells that aren't named, such as most elements' outer s, or in no orbital, as between the atoms. Most metals' empty p shells aren't projected on, so their neighbours' counts and shares take in part of that weight.", "These states are calculated without spin–orbit coupling, which would split Ir 5d.", "The remaining notes are on the crystal's structure and ground state.", "r²SCAN puts the magnetic metals Cr, Fe and Co too low in energy beside many of their compounds, so one that has been made can seem unstable, most of all where that element is among its competing phases.", "The magnetic orders were compared without spin–orbit coupling, which is strong on Ir, and can change which is lowest.", "r²SCAN can give a metal moments that are too large, or that the real one lacks, and can choose the wrong order."], "values": {"filled_shells": {"Fe 3d": {"electrons_per_atom": 6.7, "centre_eV": -2.9, "lower_mark_eV": -5.1, "upper_mark_eV": -1.0}, "Ni 3d": {"electrons_per_atom": 8.7, "centre_eV": -3.18, "lower_mark_eV": -4.9, "upper_mark_eV": -1.9}, "Ir 5d": {"electrons_per_atom": 8.1, "centre_eV": -3.62, "lower_mark_eV": -5.8, "upper_mark_eV": -1.2}}, "states_at_the_fermi_level_per_eV_per_atom": 0.51, "mean_states_per_eV_per_atom_in_ranges_from_the_fermi_level": {"−1.5 to 0 eV": 0.91, "−0.3 to 0 eV": 0.44, "0 to 0.3 eV": 0.82, "0 to 1.5 eV": 0.8}, "shares_at_the_fermi_level_percent": {"Fe 3d": 59, "Ni 3d": 18, "Ir 5d": 6, "the rest": 17}, "states_at_the_fermi_level_per_eV_per_atom_of_its_element": {"Fe 3d": 0.4, "Ni 3d": 0.73, "Ir 5d": 0.25}}, "structure": {"cell": {"a": 5.753, "b": 8.255, "c": 4.113}, "sites": [["Fe", "4e", 0.25, 0.25, 0], ["Fe", "4h", 0.2433, 0, 0.5], ["Fe", "4j", 0, 0.2495, 0.5], ["Ni", "2a", 0, 0, 0], ["Ir", "2b", 0.5, 0, 0]], "relaxed_in": "r²SCAN", "starting_structure": "a calculated one from the Alexandria database"}, "ground_state": {"method": "r²SCAN", "program": "our DFT code", "energy_above_hull_meV_per_atom": 21, "magnetic_order": "ferromagnetic"}, "notes_on_the_results": {"notes": ["Within 1.5 eV of the Fermi level the density of states, per eV and atom and averaged over about 0.1 eV, is highest (1.48) at −1.15 eV. Within 1.5 eV of the Fermi level it is lowest (0.37) at −0.30 eV."]}, "run_times": {"this_property": ["Our DFT code, r²SCAN single point with density of states (8 atoms, 576 k-points, 3,136-point k-mesh for the density of states, spin-polarised): 1.7 min on 16 vCPUs (Intel Xeon)."]}}